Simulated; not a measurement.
{"formula": "BaMn(AsO4)2", "space_group": "C2/m", "property": "effective masses", "method": {"name": "r²SCAN+U without spin–orbit coupling or phonons, as the bare bands' conductivity masses, averaged over each edge's carriers at 300 K", "program": "The DFT code and BoltzTraP2 26.3.1"}, "notes": ["A carrier's mass is the harmonic mean over directions.", "The distance to the next band is the least at one k-point, among the states within 0.1 eV of the edge.", "The masses are averaged over magnetic domains.", "The moments are held in their order, which a real crystal may have lost at 300 K. Another order, even of nearly the same energy, can halve or double a heavy mass.", "Values are capped at 50 mₑ. A heavier mass is only rough, and the interpolation's noise can make it far too light.", "These masses can depend strongly on the U, and with the same U two codes differed by a quarter in one of our tests. Real carriers in such a crystal may hop as small polarons, which are left out.", "The remaining notes are on the crystal's structure and ground state.", "In our tests on oxides, the gap in r²SCAN with a U missed measured ones by 0.5 eV on average, and was about as often too wide as too narrow.", "r²SCAN+U can choose the wrong magnetic order, or give one to a crystal that really has none."], "caution": "Some of these results are doubtful; see the notes after them.", "structure": {"cell": {"a": 8.114, "b": 5.345, "c": 7.764, "beta": 94.96}, "sites": [["Ba", "2a", 0, 0, 0], ["Mn", "2c", 0, 0, 0.5], ["As", "4i", 0.3717, 0, 0.6922], ["O", "4i", 0.2302, 0, 0.521], ["O", "4i", 0.3149, 0, 0.8927], ["O", "8j", 0.0029, 0.244, 0.3214]], "relaxed_in": "r²SCAN+U (U = 1.7 eV on Mn)", "starting_structure": "a calculated one from the Alexandria database"}, "values": {"electron_mass_mₑ": 15, "electron_masses_by_direction_mₑ": {"along b": 9.7, "along [10−1]": 11, "at 3° from [101]": "over 50"}, "electron_density_of_states_mass_mₑ": 16, "effective_density_of_conduction_states_at_300_K_per_cm3": 1.6e+21, "distance_to_the_next_conduction_band_of_its_spin_eV": 0.05, "hole_mass_mₑ": 6.1, "hole_masses_by_direction_mₑ": {"along b": 3.4, "at 6° from a": 6.0, "at 6° from the normal to the ab plane": 39}, "hole_density_of_states_mass_mₑ": 9.9, "effective_density_of_valence_states_at_300_K_per_cm3": 7.8e+20, "distance_to_the_next_valence_band_of_its_spin_eV": 0.1}, "ground_state": {"method": "r²SCAN+U", "program": "dft", "energy_above_hull_meV_per_atom": 3, "magnetic_order": "antiferromagnetic"}, "notes_on_the_results": {"notes": ["Electrons: 9.65 mₑ along b, 11.1 along [10−1] and 340 at 3° from [101], with a harmonic mean of 15.3. Their density-of-states mass, with all bands and valleys, is 16.2 mₑ. At the edge's own wavevector, the next band of its spin lies 0.25 eV higher. Among the states within 0.1 eV of the edge, that vertical distance falls to about 0.05 eV.", "The magnetic cell is twice as large as the crystal's primitive cell. That folds the bands, so the next band can be the same one, brought from another wavevector."], "on_the_method": {"known_error": "We have no test on magnets or on bands as narrow as its electrons' and holes', whose masses depend strongly on the functional and the U, and whose real carriers often hop as small polarons."}}, "run_times": {"this_property": ["r²SCAN+U single point with band energies, 6 runs (24 atoms, 120 k-points, spin-polarised): from 33 s (bands at 20 k-points) to 2.0 min (bands at 320 k-points) on 16 vCPUs (AMD EPYC), summing to 7.5 min.", "BoltzTraP2, band interpolation and Boltzmann transport (24 atoms, 12 bands, 394 irreducible k-points): 11 s on 4 vCPUs (AMD EPYC).", "Together these used 2.0 vCPU-hours."]}}